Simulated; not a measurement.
{"formula": "Ba2CaPd3O6", "space_group": "Fmmm", "property": "vacancy", "of": {"defect": "Pd vacancy", "site": ["Pd", "16n", 0.1584, 0, 0.1516], "charge": 0}, "method": {"name": "r²SCAN supercell, relaxed in a fixed cell", "program": "dft", "known_error": "In 25 pure metals the vacancy's energy was 0.3 eV from the measured one on average and up to 1.1 eV off, and five vacancies other than O's in compounds with a gap were 0.2 to 1.1 eV too low; no alloy or metallic compound was checked, and of magnetic compounds only two oxides, whose O vacancies were 0.3 and 0.9 eV too high."}, "notes": ["It is in a supercell of 96 atoms that repeats every 11.5 Å.", "In the compound the chemical potential of Pd is at most its element's, and wherever it is lower, the vacancy costs less by as much.", "Only the neutral defect was calculated, though in a crystal with a gap a charged one may cost less.", "An element's sites are numbered in the order in which the structure lists them.", "The remaining notes are on the crystal's structure and ground state.", "In our tests on compounds of Rh, Ir, Pd, Pt or Au with oxygen or a halogen, the gap in r²SCAN was typically 30 to 50% narrower than HSE06's, which may itself be too wide."], "caution": "Some of these results are doubtful; see the notes after them.", "structure": {"cell": {"a": 8.768, "b": 11.472, "c": 15.015}, "sites": [["Ba", "8f", 0.25, 0.25, 0.25], ["Ba", "8h", 0, 0.2319, 0], ["Ca", "8i", 0, 0, 0.3291], ["Pd", "8g", 0.3257, 0, 0], ["Pd", "16n", 0.1584, 0, 0.1516], ["O", "16m", 0, 0.1175, 0.1947], ["O", "32p", 0.1875, 0.1171, 0.3986]], "relaxed_in": "r²SCAN", "starting_structure": "a measured one from the Crystallography Open Database"}, "values": {"formation_energy_with_its_atom_put_in_its_element_eV": 1.71, "the_same_with_no_atom_moved_eV": 3.14, "element_as": "fcc Pd (space group Fm-3m, ferromagnetic in r²SCAN, unlike the real metal; the moments lower that metal by about 10 meV per Pd atom)", "change_of_net_moment_muB": null}, "ground_state": {"method": "r²SCAN", "program": "dft", "energy_above_hull_meV_per_atom": 0, "magnetic_order": "none"}, "notes_on_the_results": {"notes": ["Of the sites that DFT relaxed, the cheapest is Pd2.", "Relaxing moves the nearest atoms: 4 O by 0.11 to 0.22 Å outwards.", "It has no moment. A state with 2.0 μB lies 0.04 eV lower in this cell. It was set aside, since it lies higher once each has its estimated correction for band filling. That estimate is rough for such a vacancy, so its moment is unsure. The crystal's gap in r²SCAN is 1.71 eV, and the vacancy leaves 2.0 holes in the valence band or near it. Electrons or holes crowd the band of so small a cell, and an estimate of that, 0.09 eV, has been taken off the energy.", "Many real oxides, nitrides and halides trap a hole on one or two anions beside a cation's vacancy, and a functional without exact exchange tends to spread it. So such a vacancy's empty levels may lie much deeper in the gap, and nothing here shows that it is a shallow acceptor.", "A learned potential (PET-OMat) gave DFT its first guesses, and found no other low minimum by pushing the atoms around this vacancy. From the undistorted crystal, DFT reached the same energy. Five further starting structures for DFT had a new bond between two of the vacancy's anions. Those gave no clearly lower form. Also relaxed: Pd1 from its first guess, 0.21 eV higher (its largest move is Ba's 0.41 Å); Pd1 from a starting structure with bonded anions, 1.30 eV higher (its largest move is O's 0.76 Å and its shortest new contact is O–O at 1.54 Å); Pd2 from a starting structure with bonded anions, 1.43 eV higher (its largest move is O's 0.86 Å and its shortest new contact is O–O at 1.57 Å); Pd2 from a starting structure with bonded anions, 1.81 eV higher; Pd2 from a starting structure with bonded anions, 1.94 eV higher; Pd1 from a starting structure with bonded anions, 1.95 eV higher."]}, "run_times": {"this_property": ["The learned potential PET-OMat, relaxations of a supercell with a vacancy (95 atoms, 2 defect positions): 57 s on 16 vCPUs (AMD EPYC).", "r²SCAN relaxation in a fixed cell, 14 runs (4 k-points): from 25 s (95 atoms, 7 steps) to 1.8 min (95 atoms, spin-polarised, 5 steps) on 16 vCPUs, summing to 15 min.", "r²SCAN single point, 26 runs (95 atoms): from 30 s to 1.9 min (both of those: 4 k-points, spin-polarised) on 16 vCPUs, summing to 26 min.", "r²SCAN single point, 2 runs (24 atoms): 13 s (16 k-points) and 24 s (64 k-points) on 4 vCPUs (Intel Xeon).", "Together these used 11 vCPU-hours.", "Its runs, timed or not, include those on the perfect crystal, but not any shared ones behind its element's energy."]}}